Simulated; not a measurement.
{"formula": "BaBi6O4(PO4)4", "space_group": "P-1", "property": "Seebeck coefficient against doping and temperature", "of": {"carriers": "holes"}, "method": {"name": "Boltzmann equation at a constant relaxation time, on HSE06's bands with spin–orbit coupling, as our own script fitted them to its levels and r²SCAN's", "program": "The DFT code and BoltzTraP2 26.3.1", "known_error": "In our only tests with gaps over 1 eV in r²SCAN, on three oxides and TiCoSb, whose gaps reach 2.2 eV, it fell short of all 14 measured coefficients, typically by a third."}, "notes": ["BoltzTraP2 interpolated the bands from 296 k-points that symmetry leaves distinct, and misses further points near the edges by about 1 meV.", "Each mass is that of one parabolic band with as many holes and the same conductivity or Seebeck coefficient.", "The values without an axis are for grains of all orientations side by side. In so low a symmetry the axes are the conductivity's principal ones, which are found anew at each doping and temperature.", "While one sign of carrier conducts, the coefficient depends on how the relaxation time changes with energy, and not on its length. The second set of values has scattering in proportion to the density of states, which in doped crystals missed measurements by more, nearly always falling short, and sometimes had the wrong sign.", "Doping only moves the Fermi level in the static crystal's bands, which is crude at 10²¹ per cm³. Phonon drag and polarons are left out, and whether the crystal can be so doped or so heated isn't calculated.", "The remaining notes are on the crystal's structure and ground state.", "With spin–orbit coupling a gap in r²SCAN is usually too narrow, so it needn't be nearer the real one than the gap without."], "caution": "Some of these results are doubtful; see the notes after them.", "structure": {"cell": {"a": 7.075, "b": 7.676, "c": 9.205, "alpha": 107.59, "beta": 92.55, "gamma": 111.82}, "sites": [["Ba", "1a", 0, 0, 0], ["Bi", "2i", 0.2011, 0.6923, 0.6705], ["Bi", "2i", 0.3268, 0.1181, 0.5082], ["Bi", "2i", 0.4378, 0.7902, 0.0833], ["P", "2i", 0.0441, 0.2714, 0.7541], ["P", "2i", 0.3533, 0.408, 0.2632], ["O", "2i", 0.041, 0.7796, 0.4182], ["O", "2i", 0.1332, 0.8209, 0.1644], ["O", "2i", 0.1386, 0.2836, 0.2879], ["O", "2i", 0.1507, 0.5006, 0.8328], ["O", "2i", 0.1985, 0.1718, 0.7582], ["O", "2i", 0.3304, 0.902, 0.8994], ["O", "2i", 0.3634, 0.3384, 0.0897], ["O", "2i", 0.3925, 0.6314, 0.3204], ["O", "2i", 0.4411, 0.9676, 0.6326], ["O", "2i", 0.4828, 0.6243, 0.6434]], "relaxed_in": "r²SCAN", "starting_structure": "a measured one from the Crystallography Open Database"}, "values": {"net_doping_per_cm3": [1e+18, 1e+19, 1e+20, 1e+21], "seebeck_coefficient_microvolt_per_K": {"300 K": [697, 499, 302, 117], "600 K": [770, 572, 374, 180], "900 K": [812, 614, 416, 220]}, "seebeck_coefficient_with_scattering_by_density_of_states_microvolt_per_K": {"300 K": [649, 451, 256, 83], "600 K": [734, 536, 339, 150], "900 K": [786, 588, 390, 198]}, "seebeck_coefficient_by_axis_microvolt_per_K": {"best conducting": {"300 K": [692, 493, 296, 102], "600 K": [751, 553, 354, 158], "900 K": [794, 596, 398, 203]}, "second": {"300 K": [699, 501, 306, 138], "600 K": [791, 593, 396, 208], "900 K": [834, 636, 438, 242]}, "third": {"300 K": [721, 523, 328, 156], "600 K": [808, 610, 411, 214], "900 K": [834, 636, 437, 237]}}, "conductivity_over_relaxation_time_1e18_per_ohm_m_s": {"300 K": [0.0066, 0.066, 0.65, 5.3], "600 K": [0.0046, 0.046, 0.45, 4.0], "900 K": [0.0036, 0.036, 0.35, 3.3]}, "conductivity_over_relaxation_time_by_axis_1e18_per_ohm_m_s": {"best conducting": {"300 K": [0.013, 0.13, 1.3, 10], "600 K": [0.0083, 0.083, 0.81, 6.9], "900 K": [0.0059, 0.059, 0.58, 5.2]}, "second": {"300 K": [0.004, 0.04, 0.39, 3.2], "600 K": [0.0031, 0.031, 0.31, 2.9], "900 K": [0.0027, 0.027, 0.27, 2.6]}, "third": {"300 K": [0.0026, 0.026, 0.26, 2.4], "600 K": [0.0024, 0.024, 0.24, 2.3], "900 K": [0.0021, 0.021, 0.21, 2.1]}}, "fermi_level_below_the_valence_band_top_eV": {"300 K": [-0.15, -0.09, -0.03, 0.05], "600 K": [-0.36, -0.24, -0.12, 0.01], "900 K": [-0.59, -0.41, -0.23, -0.04]}, "conductivity_mass_in_electron_masses": {"300 K": [4.2, 4.3, 4.3, 5.3], "600 K": [6.2, 6.2, 6.2, 7.0], "900 K": [7.9, 7.9, 7.9, 8.6]}, "seebeck_mass_in_electron_masses": {"300 K": [4.8, 4.8, 4.8, 4.4], "600 K": [4.3, 4.3, 4.2, 4.0], "900 K": [3.9, 3.9, 3.9, 3.8]}, "highest_power_factor_over_relaxation_time_1e10_W_per_m_K2_s": {"300 K": 8.6, "600 K": 13, "900 K": 16}, "doping_at_that_power_factor_per_cm3": {"300 K": 5e+20, "600 K": 1e+21, "900 K": 1e+21}, "seebeck_coefficient_at_that_power_factor_microvolt_per_K": {"300 K": 176, "600 K": 184, "900 K": 220}, "gap_of_these_bands_eV": 4.35}, "ground_state": {"method": "r²SCAN", "program": "dft", "energy_above_hull_meV_per_atom": 0, "magnetic_order": "none"}, "notes_on_the_results": {"notes": ["The bands are r²SCAN's, corrected by a fit to HSE06's own levels at 37 k-points. Near the edges the fit misses a point that is left out of it by about 8 meV, on average.", "The bands have a gap of 4.35 eV, against a gap of 3.56 eV in r²SCAN with spin–orbit coupling.", "Within 0.3 eV of their top, the valence bands have maxima at a point near k = (0.45, 0.17, −0.19) (2 valleys) and at the zone-boundary point k = (0.5, 0, 0) (one valley, 0.05 eV lower). Here k is in the reciprocal axes of the conventional cell. Near the valence band's top the fit misses one of HSE06's own levels by 28 meV, so a valley there may be only the fit's, and the holes' masses and coefficients may be well off. Valleys with a barrier of under 15 meV between them count as one.", "The highest power factor is sought among the dopings of 10¹⁷ to 10²¹ per cm³ that give the coefficient the carriers' own sign, and leave the Fermi level within 0.5 eV of the gap. At 900 K it is still rising at one of those limits.", "The remaining notes are on the crystal's structure and ground state.", "Without spin–orbit coupling, a wide gap in r²SCAN of an oxide of Bi is typically within about 10% of the measured edge of absorption."]}, "run_times": {"this_property": ["r²SCAN+SOC single point with band energies, 7 runs (31 atoms, 24 k-points): from 30 s (bands at 7 k-points) to 85 s (bands at 65 k-points) on 16 vCPUs (AMD EPYC), summing to 7.6 min.", "Gaussian-process model of a hybrid's correction to the bands, 3 runs: 2 to 3 s each on 4 vCPUs (Intel Xeon), summing to 7 s.", "HSE06+SOC single point with band energies, 5 runs (31 atoms, 12 k-points, bands at 6 k-points, light settings): 1.8 to 2.3 min each on 32 vCPUs (AMD EPYC), summing to 11 min.", "BoltzTraP2, band interpolation and Boltzmann transport (31 atoms, 20 bands, 296 irreducible k-points): 4 s on 4 vCPUs (Intel Xeon).", "BoltzTraP2, band interpolation and search for valleys (31 atoms, 20 bands, 296 irreducible k-points): 2 s on 4 vCPUs (Intel Xeon).", "Together these used 7.8 vCPU-hours."]}}